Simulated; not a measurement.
{"formula": "MoPd2Zn", "space_group": "P4/mmm", "property": "electric field gradients and quadrupole couplings", "method": {"name": "r²SCAN", "program": "our DFT code", "known_error": "In our tests on 74 crystals, none a known magnet or with a U, 83 quadrupole couplings lay typically 10% from the measured ones, but small ones can be far off, and in four salts with nearly degenerate d orbitals Fe's Mössbauer splittings were mostly 1.6 to 3 times too large."}, "notes": ["The gradients are for atoms at rest. Vzz is the tensor's principal value of largest size. A coupling is the size of eQVzz/h, for the isotope's tabulated quadrupole moment Q (Stone, IAEA, INDC(NDS)-0833, 2021).", "The gradient at Pd is what is left of large parts that cancel. In our repeats of gradients over 0.3 × 10²¹ V/m² that passed our other checks, our DFT code's and VASP's sizes differed by over a quarter at 3 of 36 sites of Pd and 12 of 55 of Pt.", "The gradients are those of the magnetic state, whose order, uneven filling of the orbitals or slight distortion can give a site a gradient or an asymmetry that the structure's symmetry forbids. Where it makes a site's atoms differ, the largest is given. An NQR line leaves out the hyperfine field of that order, which would split it."], "caution": "Some of these results are doubtful; see the notes after them.", "values": {"sites": {"Mo": {"Vzz_1e21_V_per_m2": -3.34, "asymmetry": 0.0, "isotope": "95Mo", "quadrupole_coupling_size_MHz": 1.77, "highest_NQR_line_MHz": 0.532}, "Pd": {"Vzz_1e21_V_per_m2": 3.2, "asymmetry": 0.0, "isotope": "105Pd", "quadrupole_coupling_size_MHz": 51.0, "highest_NQR_line_MHz": 15.3}, "Zn": {"Vzz_1e21_V_per_m2": -0.6, "asymmetry": 0.0, "Vzz_axis": "along c", "isotope": "67Zn", "quadrupole_coupling_size_MHz": 1.77, "highest_NQR_line_MHz": 0.531}}}, "structure": {"cell": {"a": 2.772, "c": 7.522}, "sites": [["Mo", "1a", 0, 0, 0], ["Pd", "2h", 0.5, 0.5, 0.2644], ["Zn", "1b", 0, 0, 0.5]], "relaxed_in": "r²SCAN", "starting_structure": "a calculated one from the Alexandria database"}, "ground_state": {"method": "r²SCAN", "program": "our DFT code", "energy_above_hull_meV_per_atom": 96, "magnetic_order": "antiferromagnetic"}, "notes_on_the_results": {"notes": ["At Mo and Pd, a coarser mesh of k-points may change the gradient by up to a quarter, or by 0.04 × 10²¹ V/m² where it is small.", "The remaining notes are on the crystal's structure and ground state.", "Only some starts reach its moments, and DFT often gives such a metal moments that the real one lacks, so this one's may not be real."]}, "run_times": {"this_property": ["Our DFT code, r²SCAN single point with electric field gradients, 2 runs (8 atoms, spin-polarised): 23 s (1,728 k-points) and 45 s (3,456 k-points) on 16 vCPUs (AMD EPYC)."]}}